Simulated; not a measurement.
{"material": "amorphous Si₆₇La₃₃ oxide", "nominal_atomic_percent": {"La": 11.64, "O": 64.73, "Si": 23.63}, "how_its_cells_were_made": "The learned potential PET-MAD-S 1.6 cooled 6 melts of about 102 atoms (starting temperature 3800 to 4300 K) at 84 to 94 K/ps, with its pressure corrected to DFT's, to 45% of their starting temperature, and then to 300 K in a few ps. VASP, in r²SCAN+rVV10 without spin, then relaxed each glass's atoms and volume at 0 K. Springs kept the hot anions from pairing. So fast a quench leaves more disorder than a real glass has, and the composition may really crystallise or unmix.", "cell": "Number 3 of 6. One cell's values scatter about the glass's.", "atoms_in_the_cell": {"La": 12, "O": 66, "Si": 24}, "structure": {"method": "A learned potential's quench, last relaxed in r²SCAN+rVV10 by our DFT code.", "cubic_cell_side_angstrom": 11.266, "positions_angstrom": {"La": [[3.81, 9.48, 8.96], [1.9, 6.87, 2.92], [8.16, 9.31, 8.55], [6.76, 6.42, 4.97], [8.46, 2.61, 9.21], [2.64, 6.87, 6.6], [9.75, 5.77, 7.22], [6.34, 7.83, 0.37], [1.35, 6.23, 10.24], [6.21, 0.5, 5.88], [8.81, 2.2, 2.49], [5.43, 1.32, 0.8]], "O": [[3.74, 4.46, 10.3], [0.84, 10.5, 4.05], [7.84, 0.8, 0.89], [3.4, 6.63, 8.93], [3.33, 8.02, 4.42], [5.99, 4.99, 3.48], [8.7, 4.92, 9.36], [9.86, 11.18, 5.11], [7.75, 5.88, 1.72], [3.96, 4.37, 7.69], [2.24, 0.83, 2.42], [9.83, 2.63, 0.04], [7.77, 4.44, 6.15], [2.82, 5.42, 4.71], [7.52, 9.75, 11.05], [3.38, 10.74, 4.4], [4.46, 1.74, 7.63], [3.68, 8.74, 11.25], [8.18, 7.3, 10.41], [10.1, 10.69, 0.31], [10.54, 6.69, 9.4], [1.94, 2.67, 7.92], [0.59, 1.32, 5.74], [4.25, 0.33, 10.0], [5.87, 8.27, 8.98], [9.13, 6.38, 5.01], [0.82, 3.84, 5.23], [2.66, 5.46, 1.15], [0.38, 1.13, 10.17], [6.62, 8.28, 2.68], [5.47, 10.75, 2.28], [7.8, 1.91, 6.96], [10.14, 8.34, 7.34], [10.5, 3.32, 7.76], [1.29, 7.81, 0.73], [7.85, 9.95, 6.23], [5.33, 5.39, 0.95], [7.21, 2.21, 4.51], [5.56, 9.51, 4.7], [0.43, 7.21, 4.78], [0.08, 2.1, 3.34], [3.31, 2.93, 5.65], [1.49, 10.25, 11.03], [9.63, 4.28, 2.64], [5.97, 11.05, 8.13], [1.5, 8.31, 8.32], [8.64, 0.26, 9.61], [4.06, 3.06, 1.21], [9.51, 8.8, 4.25], [3.73, 9.33, 6.63], [10.21, 6.86, 2.65], [5.15, 6.8, 6.74], [5.85, 5.66, 9.05], [6.16, 2.06, 9.74], [7.67, 10.59, 3.75], [10.91, 10.02, 9.15], [0.66, 3.73, 9.94], [9.61, 2.81, 5.11], [7.63, 7.06, 7.45], [10.0, 5.69, 0.38], [0.63, 10.16, 6.68], [2.41, 9.51, 2.21], [2.36, 3.33, 3.22], [6.92, 3.29, 1.56], [1.09, 5.22, 7.83], [1.07, 2.68, 0.97]], "Si": [[2.23, 10.73, 3.27], [0.16, 9.11, 7.87], [4.28, 5.27, 9.02], [10.17, 7.31, 4.24], [6.13, 6.94, 8.04], [2.24, 9.09, 0.62], [8.51, 11.02, 11.15], [8.06, 2.93, 5.71], [0.11, 2.54, 10.95], [2.39, 3.9, 4.72], [0.05, 10.84, 10.49], [0.7, 3.69, 8.26], [5.26, 1.01, 8.93], [8.74, 10.03, 4.89], [3.39, 2.91, 7.27], [11.17, 2.55, 4.94], [3.96, 9.34, 5.05], [3.9, 4.54, 0.68], [6.31, 9.77, 3.2], [1.46, 2.25, 2.45], [0.18, 11.05, 5.43], [9.27, 6.15, 10.24], [9.39, 5.64, 1.89], [6.49, 4.78, 1.98]]}}, "density": {"method": "The volume that VASP's r²SCAN+rVV10 gave after the learned potential's quench.", "known_error": "It was 4% from the measured density (root mean square) in 45 oxide glasses and dense films.", "g_per_cm3": 3.94}, "thermal_conductivity": {"method": "Calculated by the harmonic theory of Allen and Feldman, in r²SCAN+rVV10 without spin, by our plane-wave PAW DFT code. That relaxed the cell's atoms again at its volume, to 0.003 eV/Å, and found its force constants by perturbation theory, at 500 eV and Γ. They were interpolated to 4×4×4 wavevectors, with the long-ranged forces of the Born charges. A mode's diffusivity sums its couplings to the others by the heat flux, and we gave that sum's delta function a Gaussian's standard deviation of 1.3 meV, which is four spacings of the lower half of the modes. The modes have Bose–Einstein statistics, and the structure is frozen at every temperature. Anharmonicity, the long free paths of sound waves, any electrons' heat and a film's interfaces are left out.", "known_error": "It usually reads low, and it failed its check on films. For about 55 bulk oxide glasses at room temperature, it gave a median 0.8 of the measured value, and 0.65 to 1.1 for eight in ten. About a quarter of those were measured as diffusivities, which we multiplied by our own heat capacities. For 19 oxide and nitride films the median was 0.8 too, but that range was 0.5 to 1.6, and it predicted the changes between one laboratory's films no better than assuming none. In–Zn and In–Ga–Zn oxides read 0.45 to 0.75, and no oxide of Hf or Zr could be checked. Other temperatures are nearly unchecked, and the cold values can be much lower still, as Si₃N₄'s was at 100 K.", "at_300_k_w_per_m_k": 0.656, "along_x_y_and_z_at_300_k_w_per_m_k": [0.593, 0.589, 0.786], "by_temperature_w_per_m_k": {"100 K": 0.352, "150 K": 0.47, "200 K": 0.553, "250 K": 0.612, "300 K": 0.656, "400 K": 0.717, "500 K": 0.754, "600 K": 0.779}}, "dielectric_response": {"method": "Perturbation theory in r²SCAN+rVV10 by our DFT code, on a shifted 2×2×2 mesh, with the ions' part from the harmonic modes at Γ. One soft mode can dominate that part in a cell.", "known_error": "These weren't themselves checked against measurements. In 356 oxide cells both constants were a median 2% above those of a method in VASP, whose static constant erred by about 25% against measured oxides. That one was 1.6 to 1.8 times too high for five of nine films with much La or Zr, and only 0.4 to 0.6 of the four highest measured constants, those of Nb₂O₅, SrTa₂O₆, LaLuO₃ and a bismuth borate.", "electronic_dielectric_constant": 2.93, "static_dielectric_constant": 9.8, "mean_born_charges_e": {"La": 3.98, "O": -1.9, "Si": 3.24}}, "run_times": ["r²SCAN+rVV10 relaxation, perturbation theory with a field and Allen–Feldman sums in our DFT code (102 atoms): 553 s on 16 vCPUs (AMD EPYC)."]}